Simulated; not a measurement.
{"conductor": "NiAl (CsCl type)", "boundary": "Σ17 (223)[1-10] symmetric tilt boundary", "disorientation_deg": 61.9, "series": ["The resistance of grain boundaries in NiAl (CsCl type): symmetric tilt about [1-10]", "The resistance of the Σ17 (223)[1-10] symmetric tilt boundary in cubic conductors"], "method": "Landauer transmission at zero bias between two semi-infinite perfect crystals, from plane-wave PAW DFT in our DFT code, in r²SCAN, PBEsol and LAK (the meta-GGA of Lebeda, Aschebrock and Kümmel), all on one structure. The junction's potential comes from a slab of 155 atoms, with about 15 Å or more of each crystal, k-points that span 38 Å or more, a Gaussian smearing of 0.1 eV and no search for lower electronic states. The program then solved that slab again with Fermi–Dirac occupations at 300 K, on k-points that it chose for an error of 1% in the resistance (155 inequivalent ones in r²SCAN, where the table of runs counts the first run's). Each crystal's potential comes from a bulk run of its own. The plane waves fade out smoothly around 480 eV in r²SCAN, 360 eV in PBEsol and 570 eV in LAK. The conductance per area, G, is averaged over the electrons' energies at 300 K, with the atoms at rest, and is summed over 262 inequivalent k-points in r²SCAN, which the program refined. With G₁ and G₂ the perfect crystals' ballistic conductances, the specific resistance is 1/G − (1/G₁ + 1/G₂)/2, a formula that takes the arriving electrons' directions to be randomised. 1 fΩ m² is 10⁻¹⁵ Ω m².", "structure_found_by": "The clean boundary is flat, ordered and at 0 K. 1,258 trials on interatomic potentials, ranked by the learned potential PET-MAD, proposed its forms, at the crystal's own composition. r²SCAN relaxed the best in a periodic bicrystal, whose boundaries are about 12 Å apart, and this is the lowest that ended soundly, or the simplest that ties with it. It was then set between two perfect crystals at r²SCAN's lattice, which were held at the offset of that bicrystal's grains, and r²SCAN relaxed the 24 Å between them again, in a slab with about 7 Å or more of each.", "tests": "On 15 ordered grain boundaries in 11 conductors, 25 Å of each crystal in the slab changed the resistance by at most 0.5%. Relaxing a region about 10 Å thicker around each of those boundaries changed its resistance by at most 2%. As a second code, SIESTA with TBtrans repeated 200 of our smaller ordered boundaries in PBEsol, on the same structures and by the same formula. Of those, 95 had a guest, and 183 were drawn at random. It gave no result on 2 more. Our DFT code's whole resistance differed from SIESTA's by a median 1.3%, and by at most 20%.", "lab_check": "We found no usable measurement of the resistance of a boundary or fault in such a compound. On elemental metals' clean boundaries this method missed its lab check, as in earlier studies, since real polycrystals resisted up to several times as much.", "results": {"r²SCAN": {"specific_resistance_fOhm_m2": 0.632, "conductance_per_fOhm_m2": 0.6375, "perfect_crystal's_ballistic_conductance_per_fOhm_m2": 1.07, "percent_of_channels_reflected": 40.3, "program's_estimate_of_the_k_sum's_error_in_the_conductance_percent": 0.8}, "PBEsol": {"specific_resistance_fOhm_m2": 0.606, "conductance_per_fOhm_m2": 0.6495, "perfect_crystal's_ballistic_conductance_per_fOhm_m2": 1.07, "percent_of_channels_reflected": 39.3, "program's_estimate_of_the_k_sum's_error_in_the_conductance_percent": 0.7}, "LAK": {"specific_resistance_fOhm_m2": 0.667, "conductance_per_fOhm_m2": 0.623, "perfect_crystal's_ballistic_conductance_per_fOhm_m2": 1.07, "percent_of_channels_reflected": 41.5, "program's_estimate_of_the_k_sum's_error_in_the_conductance_percent": 0.8}}, "range_across_methods_as_percent_of_their_mean": 9.6, "resistivity_that_one_such_boundary_across_a_line_every_10_nm_would_add_uOhm_cm": {"r²SCAN": 6.32, "PBEsol": 6.06, "LAK": 6.67}, "copper_calculated_likewise": {"boundary": "Σ5 (210)[001] symmetric tilt boundary", "specific_resistance_fOhm_m2": {"r²SCAN": 0.142, "PBEsol": 0.14, "LAK": 0.146}, "this_boundary's_over_that": {"r²SCAN": 4.5, "PBEsol": 4.3, "LAK": 4.6}}, "the_boundary": {"about": "In r²SCAN, for the clean boundary in the periodic bicrystal. A bond joins unlike atoms within 3.1 Å. An atom is disturbed if its neighbours lie, as a root mean square, over a tenth of the shortest bond from their places in either grain. The grains are distorted even in their middles, so the bicrystal's two boundaries interact. ", "lattice_constants_A": [2.864, 2.864, 2.864], "energy_J_m2": 1.091, "excess_volume_A3_per_A2": 0.31, "repeat's_area_A2": 33.8, "the_boundary's_plane_is": "no mirror or glide plane", "disturbed_atoms_per_nm2": 50.3, "net_bonds_missing_per_nm2": 17.7, "shortest_distances_A": {"bicrystal": {"Al–Al": 2.65, "Al–Ni": 2.27, "Ni–Ni": 2.37}, "bulk": {"Al–Al": 2.86, "Al–Ni": 2.48, "Ni–Ni": 2.86}}}, "its_electrons": {"method": "r²SCAN", "percent_reflected_at_0.15_eV_below_the_Fermi_level_at_it_and_0.15_eV_above": [41, 40, 40]}, "structure": {"repeat_in_the_plane_A": [[4.05, 0.0, 0.0], [-2.025, 8.3492, 0.0]], "lower_crystal": {"fills_the_heights_below_A": -0.017, "vectors_A": [[4.05, 0.0, 0.0], [2.025, 8.3492, 0.0], [-2.025, -3.4379, 0.6946]], "atoms_A": [["Ni", 0.0, 0.617, 3.629], ["Al", 0.0, 1.108, 6.06]]}, "atoms_between_A": [["Ni", 2.025, 1.104, 0.158], ["Al", 2.025, 3.566, 0.502], ["Ni", 2.025, 6.017, 0.857], ["Al", 0.0, 0.122, 1.199], ["Ni", 0.0, 2.582, 1.536], ["Al", 0.0, 5.038, 1.895], ["Ni", 0.0, 7.49, 2.248], ["Al", 2.025, 1.597, 2.576], ["Ni", 2.025, 4.061, 2.934], ["Al", 2.025, 6.512, 3.295], ["Ni", 0.0, 0.618, 3.619], ["Al", 0.0, 3.072, 3.966], ["Ni", 0.0, 5.526, 4.33], ["Al", 0.0, 7.976, 4.685], ["Ni", 2.025, 2.083, 4.981], ["Al", 2.025, 4.551, 5.377], ["Ni", 2.025, 6.983, 5.744], ["Al", 0.0, 1.091, 6.045], ["Ni", 0.0, 3.569, 6.38], ["Al", 0.0, 6.014, 6.784], ["Ni", 2.025, 0.11, 7.137], ["Al", 2.025, 2.564, 7.349], ["Ni", 2.025, 5.031, 7.866], ["Al", 2.025, 7.475, 8.191], ["Ni", 0.0, 1.603, 8.467], ["Al", 0.0, 4.079, 8.853], ["Ni", 0.0, 6.511, 9.24], ["Al", 2.025, 0.595, 9.545], ["Ni", 2.025, 2.985, 9.63], ["Al", 2.025, 5.452, 10.409], ["Ni", 2.025, 7.978, 10.637], ["Al", 0.0, 2.204, 10.882], ["Al", 0.0, 7.085, 11.683], ["Ni", 2.025, 3.582, 11.906], ["Ni", 2.025, 1.155, 11.904], ["Al", 0.0, 4.627, 12.656], ["Ni", 2.025, 5.971, 12.992], ["Al", 0.0, 0.029, 13.128], ["Ni", 0.0, 2.366, 13.239], ["Al", 2.025, 3.328, 14.162], ["Ni", 2.025, 0.874, 14.417], ["Al", 0.0, 6.69, 14.525], ["Ni", 0.0, 4.227, 15.189], ["Ni", 2.025, 7.685, 15.55], ["Al", 0.0, 1.785, 15.522], ["Al", 2.025, 5.291, 16.035], ["Ni", 2.025, 2.821, 16.532], ["Al", 2.025, 0.325, 16.769], ["Ni", 0.0, 6.232, 17.021], ["Al", 0.0, 3.8, 17.552], ["Ni", 0.0, 1.354, 17.893], ["Al", 2.025, 7.233, 18.107], ["Ni", 2.025, 4.78, 18.52], ["Al", 2.025, 2.317, 18.919], ["Ni", 0.0, 8.208, 19.191], ["Al", 0.0, 5.773, 19.533], ["Ni", 0.0, 3.309, 19.956], ["Al", 0.0, 0.837, 20.276], ["Ni", 2.025, 6.737, 20.578], ["Al", 2.025, 4.295, 20.958], ["Ni", 2.025, 1.834, 21.329], ["Al", 0.0, 7.723, 21.636], ["Ni", 0.0, 5.269, 21.986], ["Al", 0.0, 2.815, 22.361], ["Ni", 0.0, 0.358, 22.698], ["Al", 2.025, 6.256, 23.028], ["Ni", 2.025, 3.802, 23.389], ["Al", 2.025, 1.343, 23.743], ["Ni", 0.0, 7.237, 24.068]], "upper_crystal": {"fills_the_heights_above_A": 24.256, "vectors_A": [[-4.05, 0.0, 0.0], [-2.025, -8.3492, 0.0], [2.025, 3.4379, 0.6946]], "atoms_A": [["Ni", 2.025, 7.733, 15.748], ["Al", 2.025, 7.242, 18.179]]}}, "run_times": ["r²SCAN relaxation between two leads, in our DFT code (109 atoms): 13 s on one H200.", "r²SCAN transmission in our DFT code (155 atoms): 195 s on one H200.", "PBEsol transmission in our DFT code (155 atoms): 143 s on one H200.", "LAK transmission in our DFT code (155 atoms): 267 s on one H200."]}